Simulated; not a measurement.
{"formula": "TiIrSi", "space_group": "Pnma", "property": "surface energy and work function", "of": {"face": "(1 0 0)", "termination": "Ti, with Ir at 0.83 Å beneath it as cut"}, "method": {"name": "r²SCAN on a slab", "program": "dft", "known_error": "In our r²SCAN tests, work functions were 0.2 eV too low on average and up to 0.7 (37 faces of 16 crystals), and five elements' mean surface energies within 21% of measurement; compounds' are untested."}, "notes": ["The surface stress is rough: in our test on one face of a metal, it went from 0.8 to 1.9 N/m with the mesh and the thickness.", "The cut breaks 21.6 Ti–Ir (2.88 to 2.90 Å), 14.4 Ti–Si (2.70 Å), 14.4 Ti–Ti (3.24 to 3.29 Å), 7.2 Ir–Ir (2.88 Å) and 7.2 Ir–Si (2.44 Å) bonds per nm², for the two new faces together.", "The slab is bare and stoichiometric. A learned potential (PET-OMat) chose its cut and starting positions, from which r²SCAN relaxed it. A reconstruction may have been missed, and no other thickness was tried.", "The values leave out spin–orbit coupling."], "structure": {"cell": {"a": 6.259, "b": 3.85, "c": 7.2}, "sites": [["Ti", "4c", 0.0229, 0.25, 0.18], ["Ir", "4c", 0.156, 0.25, 0.5621], ["Si", "4c", 0.2726, 0.25, 0.8764]], "relaxed_in": "r²SCAN", "starting_structure": "a calculated one from the Materials Project", "slab": {"atoms": 24, "thickness_A": 12.5, "surface_cell": {"a": 3.85, "b": 7.2, "gamma": 90.0}}}, "values": {"surface_energy_J_per_m2": 2.48, "work_function_eV": 3.14, "tensile_surface_stress_averaged_over_directions_N_per_m": -2.6, "outer_atoms_move_out_from_slab_middle_A": {"Ti": -0.3}}, "ground_state": {"method": "r²SCAN", "program": "dft", "energy_above_hull_meV_per_atom": 0, "magnetic_order": "none"}, "run_times": {"this_property": ["The learned potential PET-OMat, first guess at the structure, which DFT may not use (12 atoms): 14 s on 4 vCPUs (Intel Xeon).", "The learned potential PET-OMat, screening and relaxations of candidate slabs, 3 runs (at most 112 atoms): from 36 s (1 face) to 2.2 min (13 faces) on 16 vCPUs (Intel Xeon), summing to 3.5 min.", "r²SCAN relaxation in a fixed cell, 3 runs (cell with vacuum): from 41 s (24 atoms, 60 k-points, 6 steps) to 78 s (60 atoms, 24 k-points, 6 steps) on 16 vCPUs (AMD EPYC), summing to 3.0 min.", "r²SCAN single point, 4 runs: from 20 s (12 atoms, 1,350 k-points) to 52 s (60 atoms, 48 k-points, cell with vacuum) on 16 vCPUs (AMD EPYC), summing to 2.6 min.", "r²SCAN single point, 2 runs (12 atoms): 77 s (1,320 k-points) and 2.6 min (1,296 k-points) on 4 vCPUs.", "Together these used 2.7 vCPU-hours.", "These runs were for 3 cuts of its faces together."]}}